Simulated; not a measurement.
{"formula": "TaOsSb", "space_group": "F-43m", "property": "refractive index and optical absorption", "method": {"name": "r²SCAN by independent particles, moved to HSE06's gap, without excitons, local fields, phonons or spin–orbit coupling", "program": "dft", "known_error": "In our tests on 54 crystals with direct gaps over 1.2 eV, it missed the refractive index measured below the gap by 3% on average, while Abbe numbers were about a quarter too high, and absorption near the edge was often only half the measured."}, "notes": ["If p, d or f levels of Os and Sb form a band edge, spin–orbit coupling mixes them, which can brighten a weak or forbidden transition, though not one that parity forbids.", "The onsets share the error of HSE06's gap. In our tests on 13 compounds of Ru, Rh or Os without moments, to which it gave under 2.3 eV, HSE06's gap was always wider than the measured one, by 0.35 eV on average."], "caution": "Some of these results are doubtful; see the notes after them.", "structure": {"cell": {"a": 6.193}, "sites": [["Ta", "4a", 0, 0, 0], ["Os", "4c", 0.25, 0.25, 0.25], ["Sb", "4b", 0.5, 0.5, 0.5]], "relaxed_in": "r²SCAN", "starting_structure": "a calculated one from the Alexandria database"}, "values": {"refractive_index_at_long_wavelengths": 4.04, "electronic_permittivity": 16.3, "refractive_index_at_589_nm": 5.07, "abbe_number": null, "onset_of_direct_absorption_at_1_per_μm_eV": 2.4, "onset_above_band_gap_eV": 1.18, "onset_of_direct_absorption_at_10_per_μm_eV": 2.44, "direct_absorption_at_589_nm_per_μm": 0, "efficiency_of_an_ideal_solar_cell_0.5_μm_thick_by_direct_absorption_percent": 6.2}, "ground_state": {"method": "r²SCAN", "program": "dft", "energy_above_hull_meV_per_atom": 0, "magnetic_order": "none"}, "notes_on_the_results": {"notes": ["Every transition is moved up by 0.33 eV, which makes the least direct gap 2.35 eV, as in HSE06. The band gap in HSE06 is 1.23 eV, and without phonons nothing is absorbed between the two.", "The transition across r²SCAN's least direct gap, at L, is weak: its Kane energy 2|p|²/m is 0.10 eV, as a mean over polarisations. That is summed over the 2 transitions within about 0.03 eV of the lowest. The first transition at that point whose mean Kane energy is 1 eV or more lies 0.56 eV higher. But absorption is strong just above that gap, so the transition across the least direct gap doesn't describe the edge.", "Up to 9 eV, the mean ε₂, smoothed by 0.1 eV, has peaks of 31 at 2.7 eV, 21 at 5.2 eV and 15 at 6.5 eV.", "The index rises by 2.0430 from 656 to 486 nm, for an Abbe number of 2.0, which doesn't count, since the crystal absorbs at or near those wavelengths.", "Sunlight (AM1.5G) offers 38.7 mA/cm² above the band gap of 1.23 eV, of which a film 500 nm thick on a mirror, with no reflection at its front, absorbs 7.6 by direct transitions. With only the radiative loss of a perfect absorber with that gap, a film's efficiency would be 6.2%. With so indirect a gap a real film also absorbs with a phonon's help, as silicon does, and could be far more efficient.", "Spin–orbit coupling, which is left out, narrows the least direct gap by 0.10 eV, and may move the onsets by as much.", "The remaining notes are on the crystal's structure and ground state.", "Without spin–orbit coupling, a narrow gap in r²SCAN of a compound of Sb, Te, Hg or Tl can be too wide as well as too narrow."]}, "run_times": {"this_property": ["HSE06 single point with band energies (3 atoms, 6×6×6 k-mesh, bands at 4 k-points): 8 s on 16 vCPUs (AMD EPYC).", "r²SCAN single point with independent-particle optics (3 atoms, 8×8×8 k-mesh, 45 bands, k·p interpolation between the k-points): 17 s on 4 vCPUs (AMD EPYC).", "r²SCAN single point with independent-particle optics (3 atoms, 8×8×8 k-mesh, 1 k-point for the optics, 16 empty bands): 7 s on 4 vCPUs (AMD EPYC).", "Together these used 3.7 vCPU-minutes."]}}